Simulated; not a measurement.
{"formula": "Y6RuSn2", "space_group": "P-62m", "property": "electric field gradients and quadrupole couplings", "method": {"name": "r²SCAN", "program": "dft", "known_error": "In our tests on 74 crystals, none a known magnet or with a U, 83 quadrupole couplings lay typically 10% from the measured ones, but small ones can be far off, and in four salts with nearly degenerate d orbitals Fe's Mössbauer splittings were mostly 1.6 to 3 times too large."}, "notes": ["The gradients are for atoms at rest. Vzz is the tensor's principal value of largest size. A coupling is the size of eQVzz/h, for the isotope's tabulated quadrupole moment Q (Stone, IAEA, INDC(NDS)-0833, 2021). A site's number counts its element's sites in the structure's order.", "Spin–orbit coupling is left out, which can move the gradients at and beside Sn. In our tests it moved some heavy elements' by next to nothing, and Bi's in Bi₂Se₃ by over half.", "The gradients are those of the magnetic state, whose order, uneven filling of the orbitals or slight distortion can give a site a gradient or an asymmetry that the structure's symmetry forbids. Where it makes a site's atoms differ, the largest is given. An NQR line leaves out the hyperfine field of that order, which would split it."], "caution": "Some of these results are doubtful; see the notes after them.", "structure": {"cell": {"a": 8.161, "c": 4.317}, "sites": [["Y", "3f", 0.4027, 0, 0], ["Y", "3g", 0.76, 0, 0.5], ["Ru", "1a", 0, 0, 0], ["Sn", "2d", "1/3", "2/3", 0.5]], "relaxed_in": "r²SCAN", "starting_structure": "a calculated one from the Alexandria database"}, "values": {"sites": {"Y1": {"Vzz_1e21_V_per_m2": -0.64, "asymmetry": 0.76}, "Y2": {"Vzz_1e21_V_per_m2": 3.95, "asymmetry": 0.47}, "Ru": {"Vzz_1e21_V_per_m2": 6.68, "asymmetry": 0.0, "Vzz_axis": "along c", "isotope": "101Ru", "quadrupole_coupling_size_MHz": 74.3, "highest_NQR_line_MHz": 22.3}, "Sn": {"Vzz_1e21_V_per_m2": 0.76, "asymmetry": 0.0}}}, "ground_state": {"method": "r²SCAN", "program": "dft", "energy_above_hull_meV_per_atom": 44, "magnetic_order": "ferrimagnetic", "kind_of_order_is_decided_in_this_method": false}, "notes_on_the_results": {"notes": ["By Löwdin's projections, Ru's d orbitals hold 7.51 electrons, and dxy + dx²−y² − (dxz + dyz)/2 − dz² is −0.07, with z along the axis of Vzz. These counts move charge from anions to cations, so they compare only between sites with like neighbours, and to about 0.03 electron. A positive imbalance makes Vzz more positive, but uneven p orbitals, which aren't counted, often outweigh it.", "At Y1, Y2 and Sn, a coarser mesh of k-points may change the gradient by up to a quarter, or by 0.04 × 10²¹ V/m² where it is small.", "The remaining notes are on the crystal's structure and ground state.", "The magnetic order is undecided, since the lowest states are too close to rank with confidence. DFT often gives a metal weak moments that the real one lacks, so this one's may not be real."]}, "run_times": {"this_property": ["r²SCAN single point with electric field gradients, 2 runs (9 atoms, spin-polarised): 74 s (960 k-points) and 90 s (1,900 k-points) on 16 vCPUs (AMD EPYC).", "r²SCAN single point (9 atoms, 432 k-points, spin-polarised): 3.6 min on 4 vCPUs (AMD EPYC).", "Together these used 58 vCPU-minutes."]}}